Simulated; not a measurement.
{"formula": "Ir0.492Al0.508", "space_group": "Fm-3m", "property": "random alloy", "of": {"alloy": "Ir1-xAlx", "x": 0.508}, "method": {"name": "r²SCAN on a special quasirandom cell of 63 atoms, at 0 K and without the entropy of mixing", "program": "The DFT code, and icet 4.0 for the arrangement", "known_error": "In our tests on six alloys of two metals, the mixing energy missed the measured or fitted one by 17 meV per atom on average, and by 48 in Cu–Au."}, "notes": ["Neither end member was found to have moments, and the cell was calculated without spin.", "The distances are means over each shared site's 12 nearest atoms.", "The formation energy is relative to fcc Al and fcc Ir.", "Our list of phases has no other structure of this formula, so none was compared."], "values": {"mixing_energy_meV_per_atom": -585.5, "interaction_parameter_eV_per_shared_site": -2.343, "formation_energy_eV_per_atom": -0.586, "density_g_per_cm3": 12.52, "volume_Å3_per_atom": 14.36, "volume_above_vegards_law_percent": -4.6, "mean_nearest_neighbour_distances_Å": {"Ir–Ir": 2.82, "Ir–Al": 2.66, "Al–Al": 2.85}}, "structure": {"cell": {"a": 3.859}, "sites": [[{"Ir": 0.492, "Al": 0.508}, "4a", 0, 0, 0]], "relaxed_in": "r²SCAN", "starting_structure": "one between the relaxed Ir and Al, both begun in the structure of Ir, which is a measured one from the Crystallography Open Database"}, "ground_state": {"method": "r²SCAN", "program": "dft", "energy_above_hull_meV_per_atom": 445}, "notes_on_the_results": {"notes": ["Among measured and predicted phases the hull is of IrAl (Pm-3m) and IrAl2 (Cmcm), and lies 1031 meV per atom below the end members in this structure, from which the mixing energy is taken.", "The mixing energy takes the end members on the cell's own k-points, and would be −586.3 meV per atom with them on their usual meshes. In our tests on small cells of metals, the k-points left errors of up to 4 meV per atom in the mixing energy.", "The structure is the supercell's average, in Ir's symmetry, and the atoms lie up to 0.46 Å from its sites. A learned potential took the relaxation's first steps, and DFT finished it."]}, "run_times": {"this_property": ["r²SCAN single point, 9 runs: from 1 s (1 atom, 16×16×16 k-mesh, light settings) to 37 s (1 atom, 7,560 k-points) on 4 vCPUs, summing to 82 s.", "r²SCAN single point (63 atoms, 120 k-points): 5.2 min on 16 vCPUs (AMD EPYC).", "r²SCAN relaxation, 6 runs (1 atom): from 1 s (13×13×13 k-mesh, 2 steps) to 6 s (23×23×23 k-mesh, 4 steps) on 4 vCPUs (AMD EPYC), summing to 25 s.", "r²SCAN relaxation (63 atoms, 48 k-points, 4 steps): 15 min on 16 vCPUs (AMD EPYC).", "r²SCAN single point with band energies, 2 runs (1 atom, 14×14×14 k-mesh): 1 s (bands at 376 k-points) and 2 s (bands at 413 k-points) on 4 vCPUs (AMD EPYC).", "r²SCAN single point with density of states (1 atom, 21×21×21 k-mesh): 2 s on 4 vCPUs (AMD EPYC).", "r²SCAN+SOC single point with density of states (1 atom, 21×21×21 k-mesh): 8 s on 4 vCPUs (AMD EPYC).", "The learned potential PET-MAD, first guess at the structure, which DFT may not use (1 atom): 14 s on 4 vCPUs (AMD EPYC).", "The learned potential PET-MAD, relaxations of the shaken end members, with the choice of their supercell (63 atoms): 65 s on 4 vCPUs (AMD EPYC).", "icet and the learned potential PET-MAD, search for a special quasirandom structure, and its relaxation to start DFT from (63 atoms): 51 s on 4 vCPUs (AMD EPYC).", "r²SCAN relaxation, unconverged (63 atoms, 48 k-points, 6 steps): 17 min on 16 vCPUs (AMD EPYC).", "Together these used 10 vCPU-hours.", "Of these, the runs added for a random alloy's supercell used 10 vCPU-hours.", "Its runs, timed or not, include those on its pure end members."]}}